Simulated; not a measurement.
{"formula": "NaScAs2O7", "space_group": "C2", "property": "lattice thermal conductivity", "of": {"temperature_K": 300}, "method": {"name": "the phonons' Boltzmann equation by relaxation times, with three-phonon and isotope scattering, and wave-like tunnelling between branches, on forces from r²SCAN", "program": "The DFT code and phono3py 4.13, with our own scripts for the force constants", "known_error": "In our tests near 300 K, some in PBEsol, crystals that were too anharmonic for this method or had imaginary modes came out at 0.3 to 4 times the measured value."}, "notes": ["The crystal is taken as perfectly ordered, and any mixing of its elements on one kind of site, as in a solid solution, would usually lower the conductivity, and greatly if their masses differ widely.", "Wavevectors q are in the reciprocal axes of the conventional cell.", "The remaining notes are on the crystal's structure and ground state.", "The gap in r²SCAN is typically 20 to 30% too narrow, by our tests."], "caution": "Some of these results are doubtful; see the notes after them.", "structure": {"cell": {"a": 6.959, "b": 8.74, "c": 4.828, "beta": 101.97}, "sites": [["Na", "2a", 0, 0, 0], ["Sc", "2a", 0, 0.3851, 0], ["As", "4c", 0.2143, 0.7162, 0.414], ["O", "2b", 0, 0.7925, 0.5], ["O", "4c", 0.123, 0.2051, 0.2807], ["O", "4c", 0.1685, 0.5476, 0.2535], ["O", "4c", 0.2384, 0.3531, 0.8039]], "relaxed_in": "r²SCAN", "starting_structure": "a calculated one from the Materials Project"}, "values": {"conductivity_W_per_m_K": null}, "ground_state": {"method": "r²SCAN", "program": "dft", "energy_above_hull_meV_per_atom": 0, "magnetic_order": "none"}, "notes_on_the_results": {"notes": ["The conductivity isn't settled, since the fitted force constants give imaginary phonons, among them one of 8i cm⁻¹ at q = (2/3, 0, 1/4) (in the Brillouin zone of C2), with 70% of its kinetic energy on Na and 20% on O, which may be the fit's error or a real instability.", "With the imaginary modes simply left out, phono3py gives 1.3 W/(m K) at 300 K, as a mean over directions, with principal values from 1.1 to 1.5. That is by relaxation times and tunnelling, and without four-phonon scattering. It may be far off, and counts as no value. In our test in DFT, five real crystals with modes of up to 110i cm⁻¹ came out at 0.3 to 1.9 times their measured conductivities.", "A separate calculation of its harmonic spectrum, by frozen waves, found no imaginary mode at its own wavevectors."]}, "run_times": {"this_property": ["Drawing of randomly displaced supercells: 2 s on 4 vCPUs (Intel Xeon).", "r²SCAN single point, 38 runs: from 7 s (44 atoms, 12 k-points) to 13 s (55 atoms, 12 k-points) on 16 vCPUs (AMD EPYC), summing to 6.0 min.", "r²SCAN single point, 108 runs: from 9 s (33 atoms, 6 k-points) to 24 s (55 atoms, 6 k-points) on 4 vCPUs (AMD EPYC), summing to 29 min.", "r²SCAN DFPT permittivity and Born charges with their ground state (11 atoms, 75 k-points, further k-points of its own for the field's response): 12 s on 16 vCPUs (AMD EPYC).", "phono3py, harmonic phonons, after a fit of force constants to given forces (11 atoms, 770 q-points): 2.6 min on 16 vCPUs (Intel Xeon).", "phono3py, phonon Boltzmann transport by relaxation times with three-phonon scattering, after a fit of force constants to given forces (11 atoms, 770 q-points): 3.8 min on 16 vCPUs (AMD EPYC).", "Together these used 5.3 vCPU-hours."]}}